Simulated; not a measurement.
{"formula": "RbGdHgS3", "space_group": "Cmcm", "property": "magnetic ordering temperature, exchange couplings and magnons", "method": {"name": "r²SCAN+rVV10 fit to collinear orders' energies, with a classical Monte Carlo", "program": "The DFT code and UppASD 6.0.2", "known_error": "Our tests had too few crystals with such spins to give its error."}, "notes": ["The couplings are from the energies of collinear orders, with the relaxed crystal held. 12 runs were made, in cells of up to 24 atoms. The k-meshes have 16 to 48 points.", "The Curie–Weiss temperature is much rougher than an ordering temperature, and can have the wrong sign where couplings compete.", "A coupling's neighbours are the number of such pairs that an atom of its first site has, on average.", "With the same couplings, quantum spins S would have mean-field and Curie–Weiss temperatures (S + 1)/S times as large as these classical ones.", "The model leaves out the spins' dipolar energy, which matters where they order at a few kelvin.", "The values leave out spin–orbit coupling.", "The remaining notes are on the crystal's structure and ground state.", "The gap in r²SCAN+rVV10 is typically 20 to 30% too narrow, by our tests.", "r²SCAN+rVV10 can choose the wrong magnetic order, or give one to a crystal that really has none."], "caution": "Some of these results are doubtful; see the notes after them.", "structure": {"cell": {"a": 4.13, "b": 14.609, "c": 10.701}, "sites": [["Rb", "4c", 0, 0.2624, 0.25], ["Gd", "4a", 0, 0, 0], ["Hg", "4c", 0, 0.5536, 0.25], ["S", "4c", 0, 0.9399, 0.25], ["S", "8f", 0, 0.3737, 0.5425]], "relaxed_in": "r²SCAN+rVV10", "starting_structure": "a calculated one, made by putting other elements into a structure from the Materials Project or the Crystallography Open Database and relaxing it with the learned potential PET-OMat"}, "values": {"neel_temperature_K": 2.8, "mean_field_temperature_K": 7.4, "curie_weiss_temperature_K": -8.1, "model_keeps_the_order": true, "magnon_bandwidth_meV": 0.54, "fastest_magnon_speed_km_per_s": 0.28, "mean_spins_with_what_they_induce_μB": {"Gd": 7.0}, "chief_couplings": [{"pair": "Gd–Gd", "distance_Å": 4.13, "neighbours": 2, "spins": "opposed", "J_meV": -0.65}, {"pair": "Gd–Gd", "distance_Å": 5.35, "neighbours": 2, "spins": "opposed", "J_meV": -0.35}, {"pair": "Gd–Gd", "distance_Å": 6.76, "neighbours": 4, "spins": "parallel", "J_meV": -0.02}, {"pair": "Gd–Gd", "distance_Å": 7.59, "neighbours": 4, "spins": "half opposed", "J_meV": 0.0}]}, "ground_state": {"method": "r²SCAN+rVV10", "program": "dft", "energy_above_hull_meV_per_atom": 24, "magnetic_order": "antiferromagnetic"}, "notes_on_the_results": {"notes": ["They are fitted to E = −Σ J e·e over pairs of unit vectors, so a positive J favours parallel spins. There are 4 couplings, out to 7.6 Å, which take in those of longer bonds. The model lacks a coupling between spins two steps apart along a row of neighbours, at 8.3 Å, which no order in a merely doubled cell can show. The fit misses the energies by 0.00 meV per spin, where those energies span 2.0 meV per spin.", "All of one atom's couplings add up to: Gd +1.90 meV. In such a sum each counts as positive where it favours this order. In the model, parallel spins lie 2.0 meV per spin above this order, with the structure held.", "In the model this order is stable against every small turn, so no spiral, canting or other order lies lower. But the coupling that the model lacks, two steps along a row, can turn such an order into a spiral, and usually lowers the ordering temperature. So a spiral isn't ruled out for the crystal.", "In one direction its order has next to no stiffness, since its layers or chains are hardly coupled or since couplings cancel, and a lone layer or chain of such spins never quite orders. So the Monte Carlo's figure is only an estimate: the temperature at which the order spreads across the finite sample that was simulated, or across one of its layers. Whether and where the real crystal orders would depend on its anisotropy and on quantum fluctuations, which are left out.", "The magnons are from linear spin-wave theory without anisotropy. The long waves' speed in the slowest direction couldn't be settled."]}, "run_times": {"this_property": ["r²SCAN+rVV10 single point, 11 runs (spin-polarised): from 9 s to 17 s (both of those: 24 atoms, 16 k-points) on 16 vCPUs, summing to 2.5 min.", "r²SCAN+rVV10 single point (12 atoms, 48 k-points, spin-polarised): 22 s on 4 vCPUs (Intel Xeon).", "UppASD, classical Heisenberg Monte Carlo temperature scan with the model's ground state and spin waves (4 spins and 24 couplings per cell, supercells of some thousands of spins): 30 s on 16 vCPUs (Intel Xeon).", "Together these used 49 vCPU-minutes."]}}